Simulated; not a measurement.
{"formula": "Pd4Si", "space_group": "Fdd2", "property": "plasma frequency and Fermi velocity", "method": {"name": "r²SCAN", "program": "The DFT code and BoltzTraP2 26.3.1", "known_error": "In our tests on 28 metals, its plasma frequencies missed the measured ones by 13% in the median and were mostly too high, most of all in the magnets Fe and FeSn, at 1.7 and 2.6 times the measured."}, "notes": ["BoltzTraP2 interpolated the bands from 1632 irreducible k-points. The sums over the Fermi surface are at 300 K, without spin–orbit coupling. The plasma frequency is Drude's, unscreened. All electrons are taken to have one mean free path λ, which isn't calculated. Correlations that make electrons heavier are left out."], "caution": "The crystal's structure or ground state is in some doubt; see the notes after the results.", "values": {"plasma_frequency_eV": 4.38, "rms_fermi_velocity_1e5_m_per_s": 4.94, "resistivity_times_mean_free_path_1e-16_ohm_m2": 13.8, "lowest_plasma_frequency_eV": 4.0, "highest_plasma_frequency_eV": 5.03, "resistivity_times_mean_free_path_along_best_axis_1e-16_ohm_m2": 10.7, "resistivity_times_mean_free_path_along_worst_axis_1e-16_ohm_m2": 16.4}, "structure": {"cell": {"a": 9.591, "b": 10.542, "c": 6.023}, "sites": [["Pd", "16b", 0.0696, 0.1157, 0], ["Pd", "16b", 0.1171, 0.1882, 0.5657], ["Si", "8a", 0, 0, 0.65]], "relaxed_in": "r²SCAN", "starting_structure": "a calculated one from the Alexandria database"}, "ground_state": {"method": "r²SCAN", "program": "dft", "energy_above_hull_meV_per_atom": 83, "magnetic_order": "none"}, "notes_on_the_results": {"notes": ["The plasma frequency is 5.03 eV along a, 4.04 along b and 4.00 along c, with a root mean square of 4.38. On their own k-mesh, these sums have 0.46 states per eV and atom at the Fermi level.", "The resistivity times λ is 10.7 × 10⁻¹⁶ Ω m² along a, 15.8 along b and 16.4 along c, with a harmonic mean of 13.8.", "The remaining notes are on the crystal's structure and ground state.", "Another structure of this formula, one from Alexandria in space group Cmmm, lies 63 meV per atom below the crystal."]}, "run_times": {"this_property": ["r²SCAN single point with band energies, 8 runs (10 atoms, 7×7×7 k-mesh): from 15 s (bands at 95 k-points) to 53 s (bands at 816 k-points) on 16 vCPUs (AMD EPYC), summing to 4.3 min.", "BoltzTraP2, band interpolation and Boltzmann transport, 4 runs (10 atoms, 5 bands): from 5 s (240 irreducible k-points) to 15 s (1,632 irreducible k-points) on 4 vCPUs (AMD EPYC), summing to 34 s.", "Together these used 72 vCPU-minutes."]}}